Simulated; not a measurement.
{"formula": "Tb3ONSe2", "space_group": "C2/m", "property": "point defect", "of": {"defect": "Mg on Tb's site", "site": ["Tb", "4i", 0.1943, 0, 0.675]}, "method": {"name": "r²SCAN supercell at one k-point, searched from several starting structures in PBEsol, corrected for its size, and set against HSE06's band edges", "program": "VASP 6.6.1, with our DFT code for the band edges and the permittivity, and pydefect 0.10.1 for the correction", "known_error": "Twenty-four acceptors' levels were 0.26 eV from measured ones on average, and mostly too deep, and localised holes were up to 0.8 eV too deep; formation energies were 0.5 eV off for Schottky and Frenkel pairs, nearly all in halides, and a like calculation of neutral oxygen vacancies was 0.8 eV off."}, "notes": ["Aligned by the mean electrostatic potential, HSE06's valence-band top lies 0.35 eV below r²SCAN's, and its conduction-band bottom 0.13 eV above r²SCAN's, whose gap is 2.45 eV with the supercell's settings. The 4f electrons of Tb are held in the core, so any band edge, level or trapping that they would bring is left out. Unless it is said below, a deep level stays put while those edges move, so its depth changes by that edge's shift.", "A real Tb ion may take a hole itself, and turn tetravalent, so a state or level that has holes on other atoms may not be real.", "The remaining notes are on the crystal's structure and ground state.", "Tb is calculated as trivalent, with its 4f electrons held in the core, so their moment and levels are left out. Its PAW file is pslibrary's, regenerated with an added f projector that was set by agreement with VASP.", "Tb's filled 4f level can really lie above the anions' bands, and narrow the gap greatly.", "The gap in r²SCAN is usually too narrow, unless a real 4f level lies inside it."], "caution": "Some of these results are doubtful; see the notes after them.", "structure": {"cell": {"a": 15.548, "b": 3.914, "c": 9.753, "beta": 98.17}, "sites": [["Tb", "4i", 0.0476, 0, 0.2586], ["Tb", "4i", 0.1943, 0, 0.675], ["Tb", "4i", 0.3926, 0, 0.0555], ["O", "4i", 0.4627, 0, 0.8623], ["N", "4i", 0.0952, 0, 0.811], ["Se", "4i", 0.2141, 0, 0.1497], ["Se", "4i", 0.3702, 0, 0.5289]], "relaxed_in": "r²SCAN", "starting_structure": "a calculated one from the Materials Project"}, "values": {"host_band_gap_eV": 2.94, "stable_charges": [0, -1], "further_charges_may_be_stable": true, "transition_levels": [{"charges": "0/-1", "above_valence_band_eV": 0.57, "below_conduction_band_eV": 2.36, "kind": "hole localised at the defect"}], "formation_energy_with_fermi_level_at_valence_band_top_eV": {"0": 2.08, "-1": 2.65}, "formation_energy_with_fermi_level_in_mid_gap_eV": 1.18, "growth_for_these_energies": {"favours_the_defect": "most", "chemical_potentials_from_elements_at_0_K_eV": {"Mg": -1.15, "Tb": -2.91}, "in_equilibrium_with": ["N₂ gas at 1000 K and 1 bar", "solid Tb₄N₂Se₃ from the Materials Project", "solid Tb₂O₂Se from the Materials Project", "solid MgO from the Materials Project", "solid MgSe from the Materials Project"]}, "unpaired_electrons_outside_4f_shells": {"0": 1, "-1": 0}, "capture_of_a_carrier": {"charge_before": 0, "captures": "electron", "zero_phonon_line_eV": 2.36, "relaxation_energy_eV": 0.53, "mean_phonon_energy_meV": 36, "huang_rhys_factor": 14.5, "classical_barrier_to_nonradiative_capture_eV": 1.59, "emission_peak_if_radiative_eV": 1.83, "emission_width_at_300_K_eV": 0.42}}, "ground_state": {"method": "r²SCAN", "program": "our DFT code", "energy_above_hull_meV_per_atom": 2, "magnetic_order_without_4f_moments": "none"}, "notes_on_the_results": {"notes": ["Charges from +1 to −1 were calculated, in a supercell of 56 atoms whose images lie 9.7 Å apart. There, at one mean-value k-point, away from Γ, VASP relaxed eleven defect structures with PBEsol, and then, with r²SCAN, the best at each charge that the defect held. A relaxation stops, often at its first step in the second functional, once it is predicted to gain under 4 meV more in the first or 8 meV in the second, and that gain is counted. One that runs out of steps may have up to 50 meV left. The size correction (after Kumagai and Oba) uses a static permittivity of 13.0 to 16.6 by axis. Of three sites it is on the one that is lowest at a charge of −1, by 0.38 and 0.73 eV in PBEsol. Its other charges were started only there, and on another site its levels may differ.", "At the level (0/−1) the hole is localised on and around one N (one with 1 Mg and 3 Tb neighbours). Its energy is taken from the orbital that it empties, in the distorted cell with that orbital filled, since r²SCAN would spread it out, and moves with the valence-band top from r²SCAN to HSE06. It isn't known whether the defect can turn positive, since no starting structure put a second hole into the first one's distortion.", "At a charge of −1, it has 1 N at 2.03 Å and 4 Se at 2.76 to 2.81 Å, where Tb had 1 N at 2.17 Å and 4 Se at 2.86 Å, and lies 0.3 Å off the site. At a charge of 0 the defect has the localised hole. 46% of its orbital is on one N, with 22% on one Tb nearby. The N's bond to Mg, of 2.03 Å, lengthens by 0.07 Å, and its 3 bonds to Tb, of 2.17 to 2.27 Å, lengthen by between 0.07 and 0.12 Å.", "The competing phases have Tb only as trivalent, so a real phase with another valence could raise the defect's least cost. These energies put the crystal 2 meV per atom above its competing phases of other formulas, which is within the functional's error, so it is taken as level with them, which narrows the chemical potentials' range or fixes them.", "At a charge of 0 the defect can capture an electron from the conduction-band bottom, which frees 2.36 eV. The atoms then move, by 2.5 amu^½ Å in mass-weighted distance, and give 0.53 eV to phonons, so the emission peaks at 1.83 eV. Of that relaxation, 0.17 eV is the correction for the cell's size, mostly for the ions' polarisation beyond it. The motion and its forces are only those within the cell. By the forces that set off that motion, the phonons' mean energy is 36 meV, and so the Huang–Rhys factor is 15. That makes the band 0.33 eV wide at half its height in the cold, and 0.42 eV at 300 K. The two states' parabolas cross 1.6 eV up, which is the classical barrier to capture without light. Any error in HSE06's gap passes into these energies. Stiff modes rule the phonons' mean energy, so the Huang–Rhys factor is a lower bound. In our tests in GaN, this method's emission peaks were 0.15 to 0.9 eV too low.", "With the Fermi level at the valence-band top, the formation energy is 4.70 eV at a charge of +1. By these runs that charge is never stable, and in a larger cell the defect may not keep it.", "N₂ and O₂ are taken as no richer than at 1000 K and 1 bar, and all else is at 0 K. With the Fermi level less than 0.29 eV below the conduction-band bottom its energy is below zero, so it would form until it had pushed the Fermi level back.", "Only the nearest neighbours are listed, so longer bonds may be left out. HSE06 often makes so wide a gap too narrow, by a few tenths of an eV or, in the widest, by over 2 eV, so levels may lie further from one edge or both than is given, and one just inside the true gap may be missed. The edges' error also passes into the formation energies of charged states, and of those with a shallow or localised carrier."]}, "run_times": {"this_property": ["Our DFT code, r²SCAN single point (14 atoms, 36 k-points): 11 s on 4 vCPUs (AMD EPYC).", "Our DFT code, HSE06 single point with band energies (14 atoms, 36 k-points, bands at 2 k-points): 2.6 min on 16 vCPUs (AMD EPYC).", "Our DFT code, r²SCAN single point with band energies (14 atoms, 81 k-points, bands at 4 k-points): 24 s on 4 vCPUs (AMD EPYC).", "Our DFT code, r²SCAN DFPT Γ-point phonons, permittivity and Born charges with their ground state (14 atoms, 60 k-points, 768-point k-mesh for the field's response in a reduced basis): 24 min on 16 vCPUs (AMD EPYC).", "pydefect, finite-size charge corrections, 19 runs: 2 to 3 s each on 4 vCPUs (Intel Xeon), summing to 42 s.", "Its runs, timed or not, include those on the perfect crystal, and any on an element, but not those behind its hull of competing phases."]}}